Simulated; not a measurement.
{"material": "amorphous La₀.₇Si₀.₃O₁.₄₁N₀.₁₆ on GaN", "family": "amorphous insulators on GaN and silicon carbide", "design": {"channel": "GaN", "host": "La", "guest": "Si", "share": 0.3, "nitrogen": 0.1}, "what": "one periodic stack of amorphous La₀.₇Si₀.₃O₁.₄₁N₀.₁₆ and GaN(0001), with two interfaces", "formula": "Ga120La28H18N128O63Si12", "method": "Quenched from the melt with the learned potential PET-MAD, and partly relaxed in r²SCAN with the channel's inner planes held. The barriers use this stack's line-up, HSE06 edges for the channel, and dielectric-dependent PBE0 edges for the vibrating glass. The channel is two mirrored halves, whose backs are capped with hydrogen and face each other across a gap.", "check_against_measurements": {"summary": "Barriers for holes were compared with 18 photoemission values from three groups, mostly of simple oxides on GaN. A change of insulator within one group's values was 0.63 eV off, against 1.03 eV for predicting no change, but among the metal oxides alone it was hardly better than predicting no change. Barriers for electrons failed the same check (1.6 eV off, no better than no change), and oxynitrides, the interface's own dipole and the other properties are unchecked.", "properties": {"barrier for holes": {"bar": "missed, with an error in a change of 0.63 eV, where 0.5 was allowed and predicting no change gives 1.03", "least_change_taken_as_resolved": "0.65 eV"}}, "failed": {"barrier for electrons": "an error in a change of 1.63 eV, against a bar of 0.50 and 1.60 for predicting no change"}}, "known_limit": "Against 12 measured cases on GaN and SiC, ten of this method's conduction edges were within about 0.8 eV, as often high as low. MgO's was about 3 eV too low, and that of an oxide of Al and Ti 1.5 eV too high. So a change in the barrier for electrons between insulators was no better than predicting none.", "caveats": ["By our own rule, a cell is partly crystallised if its cations' strongest Bragg peak is over half a perfect crystal's. Glassy ones have 0.15 to 0.4 of it, and some lie between.", "The hybrid's gaps of these glasses can miss those of real films by about 2 eV either way. Silica's is 9.9 eV against a measured 8.9 (Afanas'ev and Stesmans, 2000), and MgO's barriers on GaN are 2.3 eV for holes and 0.1 for electrons, against a measured 1.2 and 2.8 (Supardan and colleagues, 2019)."], "against_photoemission": "This very pair wasn't compared. In the check's La₂O₃ on GaN, the barrier for holes is 0.97 eV below one group's measured value. Nitrogen moves the valence edge, and this design may miss by another amount.", "quench_ps": 13.8, "partly_crystallised": false, "strongest_bragg_peak_of_the_cations": 0.362, "barriers_ev": {"electrons": 2.129, "holes": 0.052}, "r2scan_gap_at_one_k_point_ev": 1.317, "largest_force_left_ev_angstrom": 0.048, "structure_from_learned_potential": {"lattice_angstrom": [[9.567, 5.524, 0.0], [-9.567, 5.524, 0.0], [0.0, 0.0, 47.021]], "sites_fractional": [["Ga", 0.0013, 0.4943, 0.5969], ["Ga", 0.1726, 0.8288, 0.5972], ["Ga", 0.0027, 0.0032, 0.5944], ["Ga", 0.1672, 0.3337, 0.597], ["Ga", 0.3374, 0.6615, 0.5956], ["Ga", 0.3293, 0.163, 0.5959], ["Ga", 0.4998, 0.497, 0.5956], ["Ga", 0.6743, 0.8326, 0.594], ["Ga", 0.5002, 0.9912, 0.5963], ["Ga", 0.665, 0.3208, 0.5949], ["Ga", 0.8466, 0.6657, 0.5989], ["Ga", 0.8306, 0.162, 0.5977], ["N", 0.1687, 0.6634, 0.5829], ["N", 0.334, 0.9969, 0.5839], ["N", 0.167, 0.1679, 0.582], ["N", 0.3338, 0.4957, 0.5817], ["N", 0.5041, 0.8277, 0.582], ["N", 0.4998, 0.329, 0.5838], ["N", 0.6744, 0.6614, 0.5845], ["N", 0.8381, 0.002, 0.5815], ["N", 0.6656, 0.1564, 0.5815], ["N", 0.8324, 0.4938, 0.584], ["N", 0.0079, 0.8367, 0.5843], ["N", 0.998, 0.3278, 0.5838], ["Ga", 0.1668, 0.6662, 0.5413], ["Ga", 0.3334, 0.9994, 0.5416], ["Ga", 0.1667, 0.1675, 0.5408], ["Ga", 0.333, 0.4994, 0.5408], ["Ga", 0.5004, 0.8328, 0.5409], ["Ga", 0.5, 0.3328, 0.5414], ["Ga", 0.6681, 0.6655, 0.5418], ["Ga", 0.8341, 0.0014, 0.5406], ["Ga", 0.6669, 0.1649, 0.5408], ["Ga", 0.8334, 0.4995, 0.5418], ["Ga", 0.0011, 0.8337, 0.5416], ["Ga", 0.9995, 0.3322, 0.5418], ["N", 0.0, 0.5, 0.5279], ["N", 0.1667, 0.8333, 0.5279], ["N", 0.0, 0.0, 0.5279], ["N", 0.1667, 0.3333, 0.5279], ["N", 0.3333, 0.6667, 0.5279], ["N", 0.3333, 0.1667, 0.5279], ["N", 0.5, 0.5, 0.5279], ["N", 0.6667, 0.8333, 0.5279], ["N", 0.5, 0.0, 0.5279], ["N", 0.6667, 0.3333, 0.5279], ["N", 0.8333, 0.6667, 0.5279], ["N", 0.8333, 0.1667, 0.5279], ["Ga", 0.0, 0.5, 0.4862], ["Ga", 0.1667, 0.8333, 0.4862], ["Ga", 0.0, 0.0, 0.4862], ["Ga", 0.1667, 0.3333, 0.4862], ["Ga", 0.3333, 0.6667, 0.4862], ["Ga", 0.3333, 0.1667, 0.4862], ["Ga", 0.5, 0.5, 0.4862], ["Ga", 0.6667, 0.8333, 0.4862], ["Ga", 0.5, 0.0, 0.4862], ["Ga", 0.6667, 0.3333, 0.4862], ["Ga", 0.8333, 0.6667, 0.4862], ["Ga", 0.8333, 0.1667, 0.4862], ["N", 0.1667, 0.6667, 0.4726], ["N", 0.3333, 1.0, 0.4726], ["N", 0.1667, 0.1667, 0.4726], ["N", 0.3333, 0.5, 0.4726], ["N", 0.5, 0.8333, 0.4726], ["N", 0.5, 0.3333, 0.4726], ["N", 0.6667, 0.6667, 0.4726], ["N", 0.8333, 1.0, 0.4726], ["N", 0.6667, 0.1667, 0.4726], ["N", 0.8333, 0.5, 0.4726], ["N", 0.0, 0.8333, 0.4726], ["N", 1.0, 0.3333, 0.4726], ["Ga", 0.1667, 0.6667, 0.431], ["Ga", 0.3333, 1.0, 0.431], ["Ga", 0.1667, 0.1667, 0.431], ["Ga", 0.3333, 0.5, 0.431], ["Ga", 0.5, 0.8333, 0.431], ["Ga", 0.5, 0.3333, 0.431], ["Ga", 0.6667, 0.6667, 0.431], ["Ga", 0.8333, 1.0, 0.431], ["Ga", 0.6667, 0.1667, 0.431], ["Ga", 0.8333, 0.5, 0.431], ["Ga", 0.0, 0.8333, 0.431], ["Ga", 1.0, 0.3333, 0.431], ["N", 0.0, 0.5, 0.4174], ["N", 0.1667, 0.8333, 0.4174], ["N", 0.0, 0.0, 0.4174], ["N", 0.1667, 0.3333, 0.4174], ["N", 0.3333, 0.6667, 0.4174], ["N", 0.3333, 0.1667, 0.4174], ["N", 0.5, 0.5, 0.4174], ["N", 0.6667, 0.8333, 0.4174], ["N", 0.5, 0.0, 0.4174], ["N", 0.6667, 0.3333, 0.4174], ["N", 0.8333, 0.6667, 0.4174], ["N", 0.8333, 0.1667, 0.4174], ["Ga", 0.0, 0.5, 0.3758], ["Ga", 0.1667, 0.8333, 0.3758], ["Ga", 0.0, 0.0, 0.3758], ["Ga", 0.1667, 0.3333, 0.3758], ["Ga", 0.3333, 0.6667, 0.3758], ["Ga", 0.3333, 0.1667, 0.3758], ["Ga", 0.5, 0.5, 0.3758], ["Ga", 0.6667, 0.8333, 0.3758], ["Ga", 0.5, 0.0, 0.3758], ["Ga", 0.6667, 0.3333, 0.3758], ["Ga", 0.8333, 0.6667, 0.3758], ["Ga", 0.8333, 0.1667, 0.3758], ["N", 0.1667, 0.6667, 0.3622], ["N", 0.3333, 1.0, 0.3622], ["N", 0.1667, 0.1667, 0.3622], ["N", 0.3333, 0.5, 0.3622], ["N", 0.5, 0.8333, 0.3622], ["N", 0.5, 0.3333, 0.3622], ["N", 0.6667, 0.6667, 0.3622], ["N", 0.8333, 1.0, 0.3622], ["N", 0.6667, 0.1667, 0.3622], ["N", 0.8333, 0.5, 0.3622], ["N", 0.0, 0.8333, 0.3622], ["N", 1.0, 0.3333, 0.3622], ["H", 0.3333, 1.0, 0.3405], ["H", 0.1667, 0.1667, 0.3405], ["H", 0.3333, 0.5, 0.3405], ["H", 0.5, 0.8333, 0.3405], ["H", 0.6667, 0.6667, 0.3405], ["H", 0.6667, 0.1667, 0.3405], ["H", 0.8333, 0.5, 0.3405], ["H", 0.0, 0.8333, 0.3405], ["H", 1.0, 0.3333, 0.3405], ["Ga", 0.9977, 0.5142, 0.0007], ["Ga", 0.1449, 0.8078, 0.002], ["Ga", 0.0092, 0.9971, 0.0016], ["Ga", 0.1559, 0.3253, 0.9974], ["Ga", 0.3177, 0.6469, 0.9969], ["Ga", 0.3333, 0.1745, 0.9985], ["Ga", 0.5044, 0.5012, 0.9983], ["Ga", 0.6726, 0.8381, 0.9968], ["Ga", 0.4863, 0.9886, 0.9976], ["Ga", 0.6652, 0.3294, 0.9996], ["Ga", 0.8504, 0.6636, 0.0009], ["Ga", 0.8305, 0.1674, 0.008], ["N", 0.1709, 0.6618, 0.0166], ["N", 0.3197, 0.9922, 0.0107], ["N", 0.1667, 0.1687, 0.014], ["N", 0.3307, 0.4893, 0.012], ["N", 0.4956, 0.8241, 0.0104], ["N", 0.5019, 0.3334, 0.013], ["N", 0.6762, 0.6704, 0.0105], ["N", 0.8388, 0.0025, 0.013], ["N", 0.6564, 0.1564, 0.0126], ["N", 0.8238, 0.4891, 0.0162], ["N", 0.9976, 0.8323, 0.017], ["N", 0.9966, 0.3396, 0.0122], ["Ga", 0.1683, 0.6665, 0.0566], ["Ga", 0.3309, 0.9991, 0.0541], ["Ga", 0.1676, 0.1678, 0.0552], ["Ga", 0.3332, 0.4989, 0.0541], ["Ga", 0.4985, 0.8311, 0.0535], ["Ga", 0.5002, 0.3339, 0.0548], ["Ga", 0.6682, 0.6671, 0.054], ["Ga", 0.8338, 0.9977, 0.0558], ["Ga", 0.663, 0.1657, 0.0558], ["Ga", 0.8321, 0.4988, 0.0564], ["Ga", 0.9998, 0.8331, 0.0572], ["Ga", 0.0028, 0.3369, 0.0555], ["N", 0.0, 0.5, 0.0688], ["N", 0.1667, 0.8333, 0.0688], ["N", 0.0, 0.0, 0.0688], ["N", 0.1667, 0.3333, 0.0688], ["N", 0.3333, 0.6667, 0.0688], ["N", 0.3333, 0.1667, 0.0688], ["N", 0.5, 0.5, 0.0688], ["N", 0.6667, 0.8333, 0.0688], ["N", 0.5, 0.0, 0.0688], ["N", 0.6667, 0.3333, 0.0688], ["N", 0.8333, 0.6667, 0.0688], ["N", 0.8333, 0.1667, 0.0688], ["Ga", 0.0, 0.5, 0.1105], ["Ga", 0.1667, 0.8333, 0.1105], ["Ga", 0.0, 0.0, 0.1105], ["Ga", 0.1667, 0.3333, 0.1105], ["Ga", 0.3333, 0.6667, 0.1105], ["Ga", 0.3333, 0.1667, 0.1105], ["Ga", 0.5, 0.5, 0.1105], ["Ga", 0.6667, 0.8333, 0.1105], ["Ga", 0.5, 0.0, 0.1105], ["Ga", 0.6667, 0.3333, 0.1105], ["Ga", 0.8333, 0.6667, 0.1105], ["Ga", 0.8333, 0.1667, 0.1105], ["N", 0.1667, 0.6667, 0.1241], ["N", 0.3333, 1.0, 0.1241], ["N", 0.1667, 0.1667, 0.1241], ["N", 0.3333, 0.5, 0.1241], ["N", 0.5, 0.8333, 0.1241], ["N", 0.5, 0.3333, 0.1241], ["N", 0.6667, 0.6667, 0.1241], ["N", 0.8333, 1.0, 0.1241], ["N", 0.6667, 0.1667, 0.1241], ["N", 0.8333, 0.5, 0.1241], ["N", 0.0, 0.8333, 0.1241], ["N", 1.0, 0.3333, 0.1241], ["Ga", 0.1667, 0.6667, 0.1657], ["Ga", 0.3333, 1.0, 0.1657], ["Ga", 0.1667, 0.1667, 0.1657], ["Ga", 0.3333, 0.5, 0.1657], ["Ga", 0.5, 0.8333, 0.1657], ["Ga", 0.5, 0.3333, 0.1657], ["Ga", 0.6667, 0.6667, 0.1657], ["Ga", 0.8333, 1.0, 0.1657], ["Ga", 0.6667, 0.1667, 0.1657], ["Ga", 0.8333, 0.5, 0.1657], ["Ga", 0.0, 0.8333, 0.1657], ["Ga", 1.0, 0.3333, 0.1657], ["N", 0.0, 0.5, 0.1793], ["N", 0.1667, 0.8333, 0.1793], ["N", 0.0, 0.0, 0.1793], ["N", 0.1667, 0.3333, 0.1793], ["N", 0.3333, 0.6667, 0.1793], ["N", 0.3333, 0.1667, 0.1793], ["N", 0.5, 0.5, 0.1793], ["N", 0.6667, 0.8333, 0.1793], ["N", 0.5, 0.0, 0.1793], ["N", 0.6667, 0.3333, 0.1793], ["N", 0.8333, 0.6667, 0.1793], ["N", 0.8333, 0.1667, 0.1793], ["Ga", 0.0, 0.5, 0.2209], ["Ga", 0.1667, 0.8333, 0.2209], ["Ga", 0.0, 0.0, 0.2209], ["Ga", 0.1667, 0.3333, 0.2209], ["Ga", 0.3333, 0.6667, 0.2209], ["Ga", 0.3333, 0.1667, 0.2209], ["Ga", 0.5, 0.5, 0.2209], ["Ga", 0.6667, 0.8333, 0.2209], ["Ga", 0.5, 0.0, 0.2209], ["Ga", 0.6667, 0.3333, 0.2209], ["Ga", 0.8333, 0.6667, 0.2209], ["Ga", 0.8333, 0.1667, 0.2209], ["N", 0.1667, 0.6667, 0.2346], ["N", 0.3333, 1.0, 0.2346], ["N", 0.1667, 0.1667, 0.2346], ["N", 0.3333, 0.5, 0.2346], ["N", 0.5, 0.8333, 0.2346], ["N", 0.5, 0.3333, 0.2346], ["N", 0.6667, 0.6667, 0.2346], ["N", 0.8333, 1.0, 0.2346], ["N", 0.6667, 0.1667, 0.2346], ["N", 0.8333, 0.5, 0.2346], ["N", 0.0, 0.8333, 0.2346], ["N", 1.0, 0.3333, 0.2346], ["H", 0.3333, 1.0, 0.2562], ["H", 0.1667, 0.1667, 0.2562], ["H", 0.3333, 0.5, 0.2562], ["H", 0.5, 0.8333, 0.2562], ["H", 0.6667, 0.6667, 0.2562], ["H", 0.6667, 0.1667, 0.2562], ["H", 0.8333, 0.5, 0.2562], ["H", 0.0, 0.8333, 0.2562], ["H", 1.0, 0.3333, 0.2562], ["La", 0.977, 0.8522, 0.7856], ["O", 0.9275, 0.6912, 0.6353], ["O", 0.8478, 0.2138, 0.7835], ["O", 0.3655, 0.5111, 0.6824], ["O", 0.8668, 0.9032, 0.8957], ["La", 0.9737, 0.3555, 0.7017], ["La", 0.0772, 0.2535, 0.7775], ["N", 0.9927, 0.6532, 0.9729], ["O", 0.0159, 0.5713, 0.8692], ["O", 0.854, 0.2074, 0.914], ["O", 0.7234, 0.6367, 0.8858], ["O", 0.0216, 0.0526, 0.751], ["La", 0.6266, 0.1609, 0.9251], ["O", 0.8654, 0.5937, 0.8261], ["O", 0.3525, 0.3336, 0.7658], ["Si", 0.326, 0.1715, 0.8865], ["Si", 0.837, 0.0023, 0.6488], ["O", 0.7388, 0.8398, 0.7878], ["O", 0.8137, 0.0619, 0.8491], ["O", 0.0918, 0.0759, 0.8109], ["O", 0.711, 0.3729, 0.8977], ["O", 0.3048, 0.721, 0.7362], ["Si", 0.0012, 0.6748, 0.8468], ["Si", 0.5004, 0.3839, 0.7839], ["O", 0.4975, 0.2969, 0.715], ["La", 0.6203, 0.6933, 0.6709], ["O", 0.8971, 0.7562, 0.74], ["O", 0.6048, 0.5577, 0.778], ["O", 0.3773, 0.7111, 0.8465], ["O", 0.8138, 0.9449, 0.6807], ["O", 0.7418, 0.8551, 0.631], ["La", 0.9206, 0.0604, 0.9375], ["La", 0.3148, 0.4763, 0.8448], ["La", 0.375, 0.5497, 0.7357], ["O", 0.7336, 0.2844, 0.8344], ["La", 0.713, 0.5245, 0.9344], ["O", 0.4628, 0.9887, 0.9583], ["La", 0.0947, 0.7375, 0.7296], ["O", 0.4054, 0.1001, 0.9024], ["O", 0.832, 0.1605, 0.7211], ["La", 0.6799, 0.059, 0.8132], ["N", 0.4921, 0.9662, 0.6369], ["La", 0.7902, 0.9376, 0.7317], ["O", 0.1787, 0.4689, 0.8066], ["O", 0.6301, 0.1684, 0.6808], ["La", 0.8965, 0.307, 0.8695], ["O", 0.4169, 0.3394, 0.883], ["O", 0.6119, 0.6878, 0.7192], ["La", 0.6464, 0.4323, 0.8539], ["La", 0.5011, 0.3061, 0.6678], ["La", 0.0777, 0.5931, 0.9306], ["N", 0.7936, 0.1253, 0.6387], ["La", 0.4612, 0.7805, 0.937], ["O", 0.5935, 0.6514, 0.8293], ["La", 0.3367, 0.8771, 0.8689], ["O", 0.6951, 0.3411, 0.9604], ["N", 0.1879, 0.3424, 0.6379], ["O", 0.2499, 0.7946, 0.915], ["O", 0.6335, 0.2539, 0.6321], ["La", 0.3129, 0.3912, 0.9332], ["O", 0.8423, 0.4219, 0.7315], ["La", 0.0298, 0.0693, 0.8574], ["Si", 0.0337, 0.6485, 0.6504], ["La", 0.85, 0.4245, 0.787], ["O", 0.5456, 0.9324, 0.8936], ["La", 0.6211, 0.1737, 0.7311], ["O", 0.0321, 0.6295, 0.6841], ["Si", 0.4031, 0.8657, 0.7172], ["N", 0.2612, 0.6005, 0.9579], ["O", 0.2035, 0.9507, 0.7705], ["O", 0.4717, 0.4935, 0.6351], ["Si", 0.3647, 0.808, 0.6506], ["O", 0.698, 0.889, 0.9583], ["N", 0.3341, 0.9705, 0.717], ["O", 0.107, 0.3037, 0.8646], ["O", 0.033, 0.9722, 0.9635], ["N", 0.5914, 0.3045, 0.7752], ["O", 0.6735, 0.5266, 0.6793], ["O", 0.9418, 0.7203, 0.9185], ["Si", 0.3297, 0.498, 0.6488], ["O", 0.2756, 0.0864, 0.8565], ["Si", 0.6016, 0.6901, 0.7956], ["O", 0.2014, 0.7881, 0.6403], ["La", 0.3295, 0.092, 0.8071], ["O", 0.3418, 0.2018, 0.9594], ["O", 0.047, 0.6407, 0.7745], ["La", 0.23, 0.9806, 0.9415], ["O", 0.1062, 0.2765, 0.9593], ["O", 0.4495, 0.3576, 0.8177], ["O", 0.521, 0.5154, 0.9584], ["O", 0.1433, 0.7788, 0.8298], ["O", 0.0144, 0.5069, 0.6358], ["La", 0.7059, 0.5324, 0.7277], ["La", 0.6081, 0.7816, 0.8719], ["O", 0.285, 0.1548, 0.6344], ["Si", 0.168, 0.1851, 0.65], ["O", 0.1893, 0.177, 0.6832], ["La", 0.2682, 0.7117, 0.7967], ["O", 0.0055, 0.0595, 0.6367], ["O", 0.3954, 0.8015, 0.6841], ["O", 0.4622, 0.6834, 0.7829], ["O", 0.1829, 0.1279, 0.9051], ["N", 0.3546, 0.6579, 0.6361], ["O", 0.1371, 0.3939, 0.7355], ["La", 0.2557, 0.1236, 0.7291], ["O", 0.4382, 0.9683, 0.8179], ["Si", 0.6387, 0.1214, 0.6488], ["Si", 0.8815, 0.7646, 0.8922], ["O", 0.4399, 0.6143, 0.9009], ["O", 0.561, 0.9331, 0.7297], ["O", 0.9788, 0.7973, 0.8638]]}, "structure_after_r2scan": {"lattice_angstrom": [[9.567, 5.524, 0.0], [-9.567, 5.524, 0.0], [0.0, 0.0, 47.021]], "sites_fractional": [["Ga", 0.001, 0.4967, 0.5966], ["Ga", 0.1721, 0.8316, 0.5974], ["Ga", 0.002, 0.0057, 0.5949], ["Ga", 0.1668, 0.3363, 0.5972], ["Ga", 0.3371, 0.6649, 0.5962], ["Ga", 0.3288, 0.1652, 0.5965], ["Ga", 0.4985, 0.4991, 0.5962], ["Ga", 0.6739, 0.8352, 0.5944], ["Ga", 0.5003, 0.9945, 0.5969], ["Ga", 0.6645, 0.3237, 0.5954], ["Ga", 0.8455, 0.6682, 0.5988], ["Ga", 0.8295, 0.1644, 0.5981], ["N", 0.1686, 0.6662, 0.5828], ["N", 0.3339, 0.9995, 0.584], ["N", 0.1665, 0.1699, 0.5821], ["N", 0.3335, 0.4989, 0.5819], ["N", 0.5041, 0.8307, 0.5822], ["N", 0.499, 0.3314, 0.5838], ["N", 0.6735, 0.6638, 0.5845], ["N", 0.8379, 0.0045, 0.5816], ["N", 0.6651, 0.1594, 0.5817], ["N", 0.832, 0.4962, 0.5838], ["N", 0.0074, 0.8392, 0.5841], ["N", 0.9974, 0.3298, 0.5837], ["Ga", 0.167, 0.6666, 0.5415], ["Ga", 0.3334, 0.9998, 0.5419], ["Ga", 0.1667, 0.1677, 0.5411], ["Ga", 0.3329, 0.4998, 0.5411], ["Ga", 0.5003, 0.8332, 0.5412], ["Ga", 0.4998, 0.3331, 0.5418], ["Ga", 0.6679, 0.6658, 0.542], ["Ga", 0.8342, 0.0018, 0.5408], ["Ga", 0.6668, 0.1652, 0.5411], ["Ga", 0.8331, 0.4996, 0.542], ["Ga", 0.0012, 0.8343, 0.5418], ["Ga", 0.9993, 0.3323, 0.542], ["N", 0.0, 0.5, 0.5279], ["N", 0.1667, 0.8333, 0.5279], ["N", 0.0, 0.0, 0.5279], ["N", 0.1667, 0.3333, 0.5279], ["N", 0.3333, 0.6667, 0.5279], ["N", 0.3333, 0.1667, 0.5279], ["N", 0.5, 0.5, 0.5279], ["N", 0.6667, 0.8333, 0.5279], ["N", 0.5, 0.0, 0.5279], ["N", 0.6667, 0.3333, 0.5279], ["N", 0.8333, 0.6667, 0.5279], ["N", 0.8333, 0.1667, 0.5279], ["Ga", 0.0, 0.5, 0.4862], ["Ga", 0.1667, 0.8333, 0.4862], ["Ga", 0.0, 0.0, 0.4862], ["Ga", 0.1667, 0.3333, 0.4862], ["Ga", 0.3333, 0.6667, 0.4862], ["Ga", 0.3333, 0.1667, 0.4862], ["Ga", 0.5, 0.5, 0.4862], ["Ga", 0.6667, 0.8333, 0.4862], ["Ga", 0.5, 0.0, 0.4862], ["Ga", 0.6667, 0.3333, 0.4862], ["Ga", 0.8333, 0.6667, 0.4862], ["Ga", 0.8333, 0.1667, 0.4862], ["N", 0.1667, 0.6667, 0.4726], ["N", 0.3333, 1.0, 0.4726], ["N", 0.1667, 0.1667, 0.4726], ["N", 0.3333, 0.5, 0.4726], ["N", 0.5, 0.8333, 0.4726], ["N", 0.5, 0.3333, 0.4726], ["N", 0.6667, 0.6667, 0.4726], ["N", 0.8333, 1.0, 0.4726], ["N", 0.6667, 0.1667, 0.4726], ["N", 0.8333, 0.5, 0.4726], ["N", 0.0, 0.8333, 0.4726], ["N", 1.0, 0.3333, 0.4726], ["Ga", 0.1667, 0.6667, 0.431], ["Ga", 0.3333, 1.0, 0.431], ["Ga", 0.1667, 0.1667, 0.431], ["Ga", 0.3333, 0.5, 0.431], ["Ga", 0.5, 0.8333, 0.431], ["Ga", 0.5, 0.3333, 0.431], ["Ga", 0.6667, 0.6667, 0.431], ["Ga", 0.8333, 1.0, 0.431], ["Ga", 0.6667, 0.1667, 0.431], ["Ga", 0.8333, 0.5, 0.431], ["Ga", 0.0, 0.8333, 0.431], ["Ga", 1.0, 0.3333, 0.431], ["N", 0.0, 0.5, 0.4174], ["N", 0.1667, 0.8333, 0.4174], ["N", 0.0, 0.0, 0.4174], ["N", 0.1667, 0.3333, 0.4174], ["N", 0.3333, 0.6667, 0.4174], ["N", 0.3333, 0.1667, 0.4174], ["N", 0.5, 0.5, 0.4174], ["N", 0.6667, 0.8333, 0.4174], ["N", 0.5, 0.0, 0.4174], ["N", 0.6667, 0.3333, 0.4174], ["N", 0.8333, 0.6667, 0.4174], ["N", 0.8333, 0.1667, 0.4174], ["Ga", 0.0, 0.5, 0.3758], ["Ga", 0.1667, 0.8333, 0.3758], ["Ga", 0.0, 0.0, 0.3758], ["Ga", 0.1667, 0.3333, 0.3758], ["Ga", 0.3333, 0.6667, 0.3758], ["Ga", 0.3333, 0.1667, 0.3758], ["Ga", 0.5, 0.5, 0.3758], ["Ga", 0.6667, 0.8333, 0.3758], ["Ga", 0.5, 0.0, 0.3758], ["Ga", 0.6667, 0.3333, 0.3758], ["Ga", 0.8333, 0.6667, 0.3758], ["Ga", 0.8333, 0.1667, 0.3758], ["N", 0.1667, 0.6667, 0.3622], ["N", 0.3333, 1.0, 0.3622], ["N", 0.1667, 0.1667, 0.3622], ["N", 0.3333, 0.5, 0.3622], ["N", 0.5, 0.8333, 0.3622], ["N", 0.5, 0.3333, 0.3622], ["N", 0.6667, 0.6667, 0.3622], ["N", 0.8333, 1.0, 0.3622], ["N", 0.6667, 0.1667, 0.3622], ["N", 0.8333, 0.5, 0.3622], ["N", 0.0, 0.8333, 0.3622], ["N", 1.0, 0.3333, 0.3622], ["H", 0.3333, 1.0, 0.3405], ["H", 0.1667, 0.1667, 0.3405], ["H", 0.3333, 0.5, 0.3405], ["H", 0.5, 0.8333, 0.3405], ["H", 0.6667, 0.6667, 0.3405], ["H", 0.6667, 0.1667, 0.3405], ["H", 0.8333, 0.5, 0.3405], ["H", 0.0, 0.8333, 0.3405], ["H", 1.0, 0.3333, 0.3405], ["Ga", 0.0018, 0.5209, 0.0005], ["Ga", 0.1465, 0.8124, 0.0024], ["Ga", 0.0084, 0.0005, 0.0019], ["Ga", 0.1549, 0.3273, 0.9985], ["Ga", 0.315, 0.6487, 0.997], ["Ga", 0.3344, 0.1807, 0.9994], ["Ga", 0.5034, 0.5052, 0.9985], ["Ga", 0.6723, 0.8436, 0.997], ["Ga", 0.4878, 0.9955, 0.9979], ["Ga", 0.6671, 0.3374, 0.998], ["Ga", 0.8537, 0.6701, 0.9995], ["Ga", 0.8315, 0.1711, 0.0073], ["N", 0.1725, 0.666, 0.0173], ["N", 0.3208, 0.9976, 0.0113], ["N", 0.1662, 0.1713, 0.0148], ["N", 0.3296, 0.4922, 0.0125], ["N", 0.4948, 0.8282, 0.0105], ["N", 0.5045, 0.3392, 0.0133], ["N", 0.6771, 0.6752, 0.0103], ["N", 0.8388, 0.0062, 0.0136], ["N", 0.6587, 0.1635, 0.0123], ["N", 0.8261, 0.4948, 0.0154], ["N", 0.9981, 0.8367, 0.0174], ["N", 0.9966, 0.3435, 0.013], ["Ga", 0.1683, 0.6667, 0.0569], ["Ga", 0.3305, 0.9995, 0.0539], ["Ga", 0.1673, 0.1677, 0.0554], ["Ga", 0.333, 0.4992, 0.0541], ["Ga", 0.498, 0.8313, 0.0532], ["Ga", 0.501, 0.3349, 0.0546], ["Ga", 0.6691, 0.668, 0.0534], ["Ga", 0.8339, 0.9984, 0.0556], ["Ga", 0.6631, 0.1666, 0.0552], ["Ga", 0.8321, 0.4993, 0.0556], ["Ga", 0.9994, 0.8332, 0.057], ["Ga", 0.0024, 0.3374, 0.0554], ["N", 0.0, 0.5, 0.0688], ["N", 0.1667, 0.8333, 0.0688], ["N", 0.0, 0.0, 0.0688], ["N", 0.1667, 0.3333, 0.0688], ["N", 0.3333, 0.6667, 0.0688], ["N", 0.3333, 0.1667, 0.0688], ["N", 0.5, 0.5, 0.0688], ["N", 0.6667, 0.8333, 0.0688], ["N", 0.5, 0.0, 0.0688], ["N", 0.6667, 0.3333, 0.0688], ["N", 0.8333, 0.6667, 0.0688], ["N", 0.8333, 0.1667, 0.0688], ["Ga", 0.0, 0.5, 0.1105], ["Ga", 0.1667, 0.8333, 0.1105], ["Ga", 0.0, 0.0, 0.1105], ["Ga", 0.1667, 0.3333, 0.1105], ["Ga", 0.3333, 0.6667, 0.1105], ["Ga", 0.3333, 0.1667, 0.1105], ["Ga", 0.5, 0.5, 0.1105], ["Ga", 0.6667, 0.8333, 0.1105], ["Ga", 0.5, 0.0, 0.1105], ["Ga", 0.6667, 0.3333, 0.1105], ["Ga", 0.8333, 0.6667, 0.1105], ["Ga", 0.8333, 0.1667, 0.1105], ["N", 0.1667, 0.6667, 0.1241], ["N", 0.3333, 1.0, 0.1241], ["N", 0.1667, 0.1667, 0.1241], ["N", 0.3333, 0.5, 0.1241], ["N", 0.5, 0.8333, 0.1241], ["N", 0.5, 0.3333, 0.1241], ["N", 0.6667, 0.6667, 0.1241], ["N", 0.8333, 1.0, 0.1241], ["N", 0.6667, 0.1667, 0.1241], ["N", 0.8333, 0.5, 0.1241], ["N", 0.0, 0.8333, 0.1241], ["N", 1.0, 0.3333, 0.1241], ["Ga", 0.1667, 0.6667, 0.1657], ["Ga", 0.3333, 1.0, 0.1657], ["Ga", 0.1667, 0.1667, 0.1657], ["Ga", 0.3333, 0.5, 0.1657], ["Ga", 0.5, 0.8333, 0.1657], ["Ga", 0.5, 0.3333, 0.1657], ["Ga", 0.6667, 0.6667, 0.1657], ["Ga", 0.8333, 1.0, 0.1657], ["Ga", 0.6667, 0.1667, 0.1657], ["Ga", 0.8333, 0.5, 0.1657], ["Ga", 0.0, 0.8333, 0.1657], ["Ga", 1.0, 0.3333, 0.1657], ["N", 0.0, 0.5, 0.1793], ["N", 0.1667, 0.8333, 0.1793], ["N", 0.0, 0.0, 0.1793], ["N", 0.1667, 0.3333, 0.1793], ["N", 0.3333, 0.6667, 0.1793], ["N", 0.3333, 0.1667, 0.1793], ["N", 0.5, 0.5, 0.1793], ["N", 0.6667, 0.8333, 0.1793], ["N", 0.5, 0.0, 0.1793], ["N", 0.6667, 0.3333, 0.1793], ["N", 0.8333, 0.6667, 0.1793], ["N", 0.8333, 0.1667, 0.1793], ["Ga", 0.0, 0.5, 0.2209], ["Ga", 0.1667, 0.8333, 0.2209], ["Ga", 0.0, 0.0, 0.2209], ["Ga", 0.1667, 0.3333, 0.2209], ["Ga", 0.3333, 0.6667, 0.2209], ["Ga", 0.3333, 0.1667, 0.2209], ["Ga", 0.5, 0.5, 0.2209], ["Ga", 0.6667, 0.8333, 0.2209], ["Ga", 0.5, 0.0, 0.2209], ["Ga", 0.6667, 0.3333, 0.2209], ["Ga", 0.8333, 0.6667, 0.2209], ["Ga", 0.8333, 0.1667, 0.2209], ["N", 0.1667, 0.6667, 0.2346], ["N", 0.3333, 1.0, 0.2346], ["N", 0.1667, 0.1667, 0.2346], ["N", 0.3333, 0.5, 0.2346], ["N", 0.5, 0.8333, 0.2346], ["N", 0.5, 0.3333, 0.2346], ["N", 0.6667, 0.6667, 0.2346], ["N", 0.8333, 1.0, 0.2346], ["N", 0.6667, 0.1667, 0.2346], ["N", 0.8333, 0.5, 0.2346], ["N", 0.0, 0.8333, 0.2346], ["N", 1.0, 0.3333, 0.2346], ["H", 0.3333, 1.0, 0.2562], ["H", 0.1667, 0.1667, 0.2562], ["H", 0.3333, 0.5, 0.2562], ["H", 0.5, 0.8333, 0.2562], ["H", 0.6667, 0.6667, 0.2562], ["H", 0.6667, 0.1667, 0.2562], ["H", 0.8333, 0.5, 0.2562], ["H", 0.0, 0.8333, 0.2562], ["H", 1.0, 0.3333, 0.2562], ["La", 0.9719, 0.8699, 0.7855], ["O", 0.9253, 0.6944, 0.635], ["O", 0.8229, 0.2173, 0.7796], ["O", 0.3607, 0.5157, 0.6827], ["O", 0.8582, 0.9108, 0.8965], ["La", 0.9727, 0.3731, 0.7003], ["La", 0.0554, 0.261, 0.7751], ["N", 0.0051, 0.6702, 0.9742], ["O", 0.0262, 0.5947, 0.8699], ["O", 0.8608, 0.2238, 0.9146], ["O", 0.7181, 0.6469, 0.8815], ["O", 0.0131, 0.0622, 0.7518], ["La", 0.6297, 0.167, 0.9238], ["O", 0.8673, 0.6151, 0.8281], ["O", 0.3463, 0.3495, 0.7659], ["Si", 0.3337, 0.1967, 0.89], ["Si", 0.8356, 0.007, 0.649], ["O", 0.716, 0.8612, 0.7856], ["O", 0.8216, 0.0908, 0.8497], ["O", 0.0855, 0.0915, 0.8119], ["O", 0.7083, 0.3702, 0.8935], ["O", 0.291, 0.7378, 0.7367], ["Si", 0.004, 0.6964, 0.8484], ["Si", 0.4965, 0.4087, 0.7839], ["O", 0.4958, 0.3021, 0.7165], ["La", 0.6161, 0.6986, 0.6714], ["O", 0.8846, 0.776, 0.739], ["O", 0.59, 0.582, 0.7765], ["O", 0.3743, 0.7329, 0.8484], ["O", 0.8124, 0.951, 0.6808], ["O", 0.7404, 0.8596, 0.6313], ["La", 0.9172, 0.0677, 0.9378], ["La", 0.2934, 0.5058, 0.836], ["La", 0.3661, 0.5681, 0.7361], ["O", 0.7443, 0.3082, 0.833], ["La", 0.6607, 0.5048, 0.9274], ["O", 0.4632, 0.0032, 0.9591], ["La", 0.0787, 0.7549, 0.7268], ["O", 0.3991, 0.1067, 0.904], ["O", 0.8349, 0.1758, 0.7202], ["La", 0.6768, 0.0788, 0.8144], ["N", 0.4915, 0.9717, 0.6375], ["La", 0.7794, 0.9466, 0.7321], ["O", 0.125, 0.4849, 0.8037], ["O", 0.6285, 0.1743, 0.6814], ["La", 0.9011, 0.3302, 0.8698], ["O", 0.4409, 0.3634, 0.8929], ["O", 0.6005, 0.7004, 0.7191], ["La", 0.6436, 0.4438, 0.8504], ["La", 0.5009, 0.3093, 0.6697], ["La", 0.0621, 0.6038, 0.9305], ["N", 0.7923, 0.1299, 0.6389], ["La", 0.4539, 0.7925, 0.938], ["O", 0.589, 0.6764, 0.8283], ["La", 0.3304, 0.894, 0.87], ["O", 0.6917, 0.3556, 0.9589], ["N", 0.1861, 0.3465, 0.6379], ["O", 0.2395, 0.8066, 0.9163], ["O", 0.6332, 0.2597, 0.6325], ["La", 0.2985, 0.409, 0.9336], ["O", 0.845, 0.4412, 0.7315], ["La", 0.0334, 0.0935, 0.8592], ["Si", 0.033, 0.6527, 0.6496], ["La", 0.8684, 0.4503, 0.7886], ["O", 0.5406, 0.9461, 0.8949], ["La", 0.6364, 0.1968, 0.7341], ["O", 0.0311, 0.6329, 0.6831], ["Si", 0.39, 0.881, 0.7169], ["N", 0.2527, 0.6033, 0.9584], ["O", 0.205, 0.9675, 0.7723], ["O", 0.4692, 0.4972, 0.6354], ["Si", 0.3633, 0.8138, 0.651], ["O", 0.6957, 0.9099, 0.9597], ["N", 0.3082, 0.9733, 0.7148], ["O", 0.1175, 0.332, 0.8638], ["O", 0.026, 0.9742, 0.9639], ["N", 0.5993, 0.3413, 0.7766], ["O", 0.6676, 0.5321, 0.6809], ["O", 0.9026, 0.7065, 0.9206], ["Si", 0.3275, 0.5023, 0.6491], ["O", 0.2919, 0.1348, 0.8578], ["Si", 0.5852, 0.7106, 0.795], ["O", 0.1996, 0.792, 0.6396], ["La", 0.3234, 0.1213, 0.8084], ["O", 0.3395, 0.2133, 0.961], ["O", 0.0335, 0.677, 0.7739], ["La", 0.2318, 0.9952, 0.9429], ["O", 0.0972, 0.2774, 0.9612], ["O", 0.4421, 0.3859, 0.8175], ["O", 0.5073, 0.5235, 0.9594], ["O", 0.1419, 0.8042, 0.8305], ["O", 0.0137, 0.5105, 0.6353], ["La", 0.6969, 0.5429, 0.7301], ["La", 0.6006, 0.792, 0.8722], ["O", 0.2839, 0.1589, 0.6347], ["Si", 0.1672, 0.1901, 0.6501], ["O", 0.1877, 0.1836, 0.6832], ["La", 0.2616, 0.7631, 0.7928], ["O", 0.0044, 0.0633, 0.6367], ["O", 0.3895, 0.8092, 0.6848], ["O", 0.4314, 0.6846, 0.7859], ["O", 0.1849, 0.1509, 0.9067], ["N", 0.3541, 0.6637, 0.6367], ["O", 0.133, 0.4048, 0.7343], ["La", 0.2523, 0.1378, 0.7297], ["O", 0.4329, 0.9927, 0.8174], ["Si", 0.6381, 0.1275, 0.6495], ["Si", 0.87, 0.7704, 0.893], ["O", 0.452, 0.6351, 0.9048], ["O", 0.5459, 0.95, 0.7308], ["O", 0.9883, 0.8158, 0.8679]]}, "definitions": "The barrier for holes is the channel's valence edge less the insulator's, and that for electrons is the insulator's conduction edge less the channel's. By our own rule, the glass's valence edge passes over one filled level for every 20 anions, which in oxides usually puts it 0.2 to 0.7 eV under the highest, and with nitrogen can put it further. Its conduction edge passes over up to as many empty levels that are spread over fewer than ten atoms.", "run_times": ["r²SCAN and HSE06 on the channel's crystal (4 atoms): 11 s on 16 vCPUs (Intel Xeon).", "melt, quench and vibrations of the glass with PET-MAD, 6 runs (103 atoms): 1,411 to 2,425 s each on 4 vCPUs (AMD EPYC).", "r²SCAN relaxation of the glass in the DFT code, 6 runs (103 atoms): 121 to 479 s each on 16 vCPUs (AMD EPYC).", "levels of the glass in the DFT code, once with HSE06 and twice with dielectric-dependent PBE0, 6 runs (103 atoms): 259 to 692 s each on 16 vCPUs (AMD EPYC, Intel Xeon).", "melt and quench of the insulator on the channel with PET-MAD, 10 runs (279 atoms): 893 to 1,565 s each on 16 vCPUs (AMD EPYC, Intel Xeon).", "r²SCAN relaxation of the stack in the DFT code, 10 runs (369 atoms): 496 to 1,208 s each on 16 vCPUs (AMD EPYC, Intel Xeon)."]}